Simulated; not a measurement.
{"material": "amorphous SiO₂/largely crystalline HfO₂ with an oxide layer of 75% Ag and 25% Sr", "family": "dipole layers between amorphous silica and largely crystalline hafnia", "design": {"dopant": "Ag", "codopant": "Sr", "share": 25}, "added_cations_1e14_per_cm2": {"Ag": 5.44, "Sr": 1.81}, "method": "Learned potentials made this structure. NEP89 quenched the two films, and PET-MAD relaxed them, and then, with every mass set to 25 u, melted the middle of the stack at 5000 K, held it at 3200 K for 4.5 ps, cooled it to 1400 K in 9 ps and then to 100 K, and relaxed it. r²SCAN at 500 eV (PAW, Γ point, dipole correction) then relaxed it for up to 12 steps, towards 0.12 eV/Å. Atoms tagged 0 stayed where the potentials put them, and those tagged 2 moved as one body. The undoped stacks' and crystalline oxides' values were calculated beforehand in the DFT code, with the same PAW files. A threshold shift is the vacuum step of a blank, which is the same stack with a layer of HfO₂, less this stack's.", "check_against_measurements": "This method missed its check: for six elements, differences between mean shifts were 0.32 V off, where 0.25 was allowed and predicting no change gives 0.44. That supports a large change's direction, and not its size. The other quantities are unchecked. No measured shift was compared for Ag. Measured with Sr alone, in other stacks: the most negative of five caps of unknown dose (Kirsch et al., Applied Physics Letters, 2008), whose shifts were 0.25 to 0.6 V in size (Sivasubramani et al., VLSI Symposium 2007).", "limits": "There is no silicon channel, gate metal or fixed charge, and the layer was put at the interface by hand. The potentials have no explicit long-range electrostatics. PET-MAD's energies favour large dipoles more than r²SCAN's do, so it probably exaggerates differences between layers. The slab's free faces can set its gap. The melt's height is fixed by an assumed volume for each oxide, which the added thickness mostly repeats.", "note": "This is one small glass. Its step scatters from glass to glass by 0.6 to 1.2 V, depending on the layer, so only the mean of many is a prediction. A state's shares are as the DFT code divides it among the atoms, and another division would give other shares.", "zero_of_the_shifts": "The blank only adds HfO₂ to HfO₂, which should shift nothing, yet its vacuum step lies 0.26 ± 0.05 V from that of the stack with no layer, for an unknown cause. So the zero of these shifts is unsure by about that much, and those from the blank were mostly more negative than the measured ones.", "threshold_shift_of_all_cells_V": {"mean": -1.051, "standard_error": 0.075, "cells": 123, "mean_from_the_stack_with_no_layer": -0.787}, "r2SCAN": {"vacuum_step_hafnia_less_silica_eV": -0.105, "slab_gap_eV": 2.25, "highest_filled_state_shares": {"Si": 0.0, "O": 0.51, "Hf": 0.03, "Sr": 0.0, "Ag": 0.46}, "lowest_empty_state_shares": {"Si": 0.05, "O": 0.44, "Hf": 0.03, "Sr": 0.01, "Ag": 0.48}, "threshold_shift_V": -1.916, "largest_force_left_eV_per_angstrom": 0.117, "dopants": {"Ag": {"effective_coordination_number": 3.34, "oxygen_bond_angstrom": 2.32, "share_of_its_oxygens_on_Si": 0.61, "share_of_its_oxygens_on_Hf": 0.44}, "Sr": {"effective_coordination_number": 4.92, "oxygen_bond_angstrom": 2.53, "share_of_its_oxygens_on_Si": 0.7, "share_of_its_oxygens_on_Hf": 0.3}}, "Si_O_Si_bridges": 43, "oxygens_on_one_Si": 10, "O_O_bonds": 0}, "structure_from_the_learned_potentials": {"cell_angstrom": [10.5, 10.5, 29.0], "elements": "Si O O Si O O Si O O O O O O O O O O O Si Si O Si O O O O Si Si O O Si O O Si Si O Si O Si Si O O O O Si Si O O O O O O O Si Si O O O Si Si Si O O Si O O O Si O O O Si O Hf Hf O Hf O O O Hf O O Hf O O O O O O Hf Hf Hf O O O O Hf O Hf Hf O O Hf Hf O O Hf O Hf Hf O Hf O Hf O Hf O O O O O Hf O O Hf O O O Hf O O O O O O O O O O O Hf O Hf Sr O Ag Ag Ag O O Sr Ag O O Ag Ag", "tags": "1101100101110010011011110110010001000101000001111001001000110110100010101112221221122122211212112222111212211222211211112211221211212112212211121111111111111", "positions_angstrom": [[7.607, 9.38, 15.192], [3.489, 6.846, 9.895], [6.627, 9.704, 5.622], [10.267, 1.175, 11.064], [6.783, 5.666, 12.659], [6.718, 4.893, 7.816], [4.509, 2.993, 8.529], [5.88, 2.924, 9.389], [7.6, 8.615, 7.913], [1.266, 1.891, 10.972], [7.558, 4.596, 10.428], [7.626, 9.623, 10.743], [5.556, 5.339, 5.478], [1.045, 4.351, 6.139], [3.976, 9.571, 10.024], [8.348, 3.036, 8.479], [1.243, 9.675, 5.753], [10.315, 4.201, 13.327], [0.126, 5.284, 12.168], [0.204, 8.68, 6.529], [8.421, 8.387, 16.179], [7.86, 10.306, 12.241], [1.821, 8.353, 14.094], [1.543, 8.537, 10.439], [4.457, 6.346, 7.598], [9.308, 0.683, 12.287], [3.128, 8.261, 10.568], [7.862, 9.688, 6.698], [9.864, 2.401, 6.442], [0.738, 4.594, 10.772], [4.021, 10.445, 8.638], [7.293, 3.114, 6.03], [2.915, 6.08, 5.505], [0.584, 3.161, 10.086], [3.371, 5.82, 8.661], [4.822, 3.277, 6.949], [7.117, 3.914, 9.059], [10.311, 10.462, 10.048], [1.555, 5.878, 6.395], [7.623, 5.972, 11.359], [3.652, 4.265, 9.078], [3.831, 10.454, 5.518], [1.917, 5.953, 7.976], [3.85, 1.557, 8.728], [6.113, 4.17, 6.477], [2.486, 7.168, 13.226], [7.107, 7.127, 10.285], [9.22, 6.033, 11.759], [6.667, 0.793, 12.583], [1.891, 1.73, 6.371], [5.171, 9.845, 7.657], [3.39, 6.051, 13.905], [8.015, 0.734, 7.187], [0.844, 2.901, 6.875], [4.937, 9.112, 16.168], [9.223, 9.119, 6.02], [2.683, 10.059, 7.803], [0.941, 3.118, 8.489], [0.197, 8.95, 9.691], [7.876, 8.4, 9.621], [2.395, 0.167, 6.316], [3.449, 8.084, 12.151], [8.145, 9.272, 13.556], [8.362, 2.306, 7.008], [1.212, 6.453, 12.464], [4.749, 7.971, 5.599], [0.517, 7.113, 6.137], [4.431, 6.442, 5.984], [9.425, 8.011, 9.946], [0.293, 8.938, 8.136], [9.575, 2.557, 10.523], [5.069, 9.499, 6.058], [0.049, 8.974, 17.779], [6.646, 2.224, 19.436], [9.075, 4.05, 18.174], [3.702, 9.174, 21.702], [4.819, 7.425, 21.991], [6.184, 0.422, 23.463], [4.419, 0.147, 16.112], [3.7, 5.679, 21.703], [4.817, 0.424, 21.988], [2.321, 7.358, 19.623], [7.912, 5.69, 17.743], [7.483, 9.168, 23.092], [3.702, 2.176, 21.701], [2.704, 2.169, 17.788], [8.952, 5.671, 21.703], [6.228, 2.168, 21.505], [8.627, 0.418, 23.514], [5.179, 5.73, 17.893], [9.202, 7.401, 17.965], [2.234, 9.172, 23.096], [1.243, 5.642, 19.389], [3.378, 3.926, 23.515], [2.335, 0.518, 19.639], [5.14, 3.927, 19.771], [8.627, 3.917, 23.513], [4.817, 3.927, 21.989], [8.632, 7.42, 23.52], [7.479, 2.168, 23.089], [3.782, 0.516, 18.205], [4.022, 7.785, 16.165], [7.686, 3.989, 19.7], [2.231, 2.174, 23.091], [3.823, 7.335, 18.219], [0.935, 3.925, 23.465], [8.954, 9.168, 21.702], [1.22, 9.249, 19.429], [2.671, 5.616, 17.773], [10.071, 7.42, 21.994], [10.067, 3.92, 21.99], [0.982, 9.163, 21.512], [7.482, 5.669, 23.092], [10.273, 7.39, 19.823], [6.502, 9.302, 19.484], [3.383, 7.427, 23.522], [1.163, 2.199, 19.274], [7.66, 7.657, 19.266], [5.518, 9.046, 17.734], [5.027, 0.308, 19.872], [6.23, 9.166, 21.508], [6.19, 7.42, 23.465], [3.935, 3.885, 18.056], [10.299, 3.925, 19.83], [6.185, 3.923, 23.463], [2.231, 5.675, 23.095], [10.402, 0.451, 19.837], [0.978, 2.168, 21.507], [0.011, 2.716, 17.492], [6.276, 2.194, 16.094], [6.23, 5.67, 21.507], [2.836, 9.201, 18.036], [0.98, 5.668, 21.509], [7.65, 2.668, 17.528], [10.416, 5.718, 17.791], [3.378, 0.426, 23.513], [8.951, 2.167, 21.699], [7.457, 0.41, 15.696], [0.94, 7.419, 23.47], [0.936, 0.424, 23.464], [7.582, 0.429, 19.29], [6.534, 5.745, 19.34], [5.123, 7.444, 19.854], [10.068, 0.419, 21.99], [7.895, 3.161, 12.707], [7.01, 3.394, 14.816], [2.225, 5.496, 15.651], [10.24, 8.596, 13.672], [4.972, 9.814, 12.783], [6.068, 8.786, 15.019], [5.265, 2.004, 18.013], [5.623, 5.576, 14.885], [1.27, 8.623, 16.085], [4.706, 3.602, 16.186], [2.333, 3.9, 19.571], [9.259, 0.52, 17.597], [0.15, 3.504, 15.395]]}, "structure_after_r2SCAN": {"cell_angstrom": [10.5, 10.5, 29.0], "elements": "Si O O Si O O Si O O O O O O O O O O O Si Si O Si O O O O Si Si O O Si O O Si Si O Si O Si Si O O O O Si Si O O O O O O O Si Si O O O Si Si Si O O Si O O O Si O O O Si O Hf Hf O Hf O O O Hf O O Hf O O O O O O Hf Hf Hf O O O O Hf O Hf Hf O O Hf Hf O O Hf O Hf Hf O Hf O Hf O Hf O O O O O Hf O O Hf O O O Hf O O O O O O O O O O O Hf O Hf Sr O Ag Ag Ag O O Sr Ag O O Ag Ag", "tags": "1101100101110010011011110110010001000101000001111001001000110110100010101112221221122122211212112222111212211222211211112211221211212112212211121111111111111", "positions_angstrom": [[7.236, 9.698, 14.825], [3.514, 6.839, 9.897], [6.627, 9.704, 5.622], [10.275, 1.259, 11.048], [6.566, 5.858, 12.522], [6.718, 4.893, 7.816], [4.509, 2.993, 8.529], [5.881, 2.929, 9.383], [7.6, 8.615, 7.913], [1.233, 2.068, 11.026], [7.534, 4.687, 10.385], [7.556, 9.818, 10.503], [5.556, 5.339, 5.478], [1.045, 4.351, 6.139], [3.99, 9.571, 10.023], [8.348, 3.036, 8.479], [1.243, 9.675, 5.753], [10.206, 4.26, 13.085], [0.0, 5.408, 12.0], [0.204, 8.68, 6.529], [8.011, 8.66, 15.78], [7.74, 10.525, 11.985], [1.385, 8.708, 13.657], [1.573, 8.539, 10.355], [4.457, 6.346, 7.598], [9.254, 0.744, 12.191], [3.136, 8.253, 10.57], [7.862, 9.688, 6.698], [9.864, 2.401, 6.442], [0.554, 4.749, 10.577], [4.021, 10.445, 8.638], [7.293, 3.114, 6.03], [2.915, 6.08, 5.505], [0.519, 3.247, 10.058], [3.371, 5.82, 8.661], [4.822, 3.277, 6.949], [7.117, 3.914, 9.059], [10.462, 10.561, 10.024], [1.555, 5.878, 6.395], [7.487, 6.093, 11.285], [3.652, 4.265, 9.078], [3.831, 10.454, 5.518], [1.917, 5.953, 7.976], [3.85, 1.557, 8.728], [6.113, 4.17, 6.477], [2.189, 7.403, 13.159], [7.056, 7.244, 10.198], [9.07, 6.194, 11.748], [6.604, 1.106, 12.186], [1.891, 1.73, 6.371], [5.171, 9.845, 7.657], [2.832, 6.307, 14.1], [8.015, 0.734, 7.187], [0.844, 2.901, 6.875], [4.54, 9.605, 15.74], [9.223, 9.119, 6.02], [2.683, 10.059, 7.803], [0.941, 3.118, 8.489], [0.217, 9.02, 9.693], [7.862, 8.495, 9.577], [2.395, 0.167, 6.316], [3.374, 8.102, 12.159], [7.798, 9.46, 13.248], [8.362, 2.306, 7.008], [1.076, 6.576, 12.244], [4.749, 7.971, 5.599], [0.517, 7.113, 6.137], [4.431, 6.442, 5.984], [9.403, 8.158, 10.002], [0.293, 8.938, 8.136], [9.538, 2.59, 10.452], [5.069, 9.499, 6.058], [-0.363, 9.366, 17.335], [6.246, 2.648, 19.02], [8.636, 4.428, 17.744], [3.278, 9.614, 21.254], [4.396, 7.865, 21.543], [5.76, 0.862, 23.016], [4.16, 0.688, 15.631], [3.277, 6.119, 21.255], [4.393, 0.864, 21.541], [1.904, 7.83, 19.166], [7.524, 6.08, 17.314], [7.059, 9.608, 22.644], [3.278, 2.616, 21.253], [2.261, 2.59, 17.37], [8.528, 6.111, 21.255], [5.805, 2.608, 21.057], [8.203, 0.858, 23.066], [4.802, 6.194, 17.374], [8.8, 7.781, 17.545], [1.81, 9.612, 22.648], [0.855, 6.079, 18.962], [2.954, 4.366, 23.067], [1.939, 0.956, 19.264], [4.73, 4.412, 19.314], [8.203, 4.356, 23.065], [4.393, 4.367, 21.541], [8.208, 7.86, 23.072], [7.056, 2.607, 22.642], [3.349, 0.951, 17.828], [3.547, 8.35, 15.728], [7.276, 4.414, 19.273], [1.808, 2.614, 22.643], [3.4, 7.784, 17.747], [0.512, 4.365, 23.017], [8.53, 9.608, 21.254], [0.808, 9.696, 18.985], [2.305, 6.065, 17.386], [9.647, 7.86, 21.546], [9.643, 4.359, 21.542], [0.559, 9.603, 21.064], [7.058, 6.109, 22.644], [9.856, 7.778, 19.369], [6.097, 9.729, 19.054], [2.96, 7.867, 23.074], [0.747, 2.624, 18.87], [7.234, 8.078, 18.801], [5.098, 9.542, 17.298], [4.606, 0.705, 19.449], [5.806, 9.606, 21.06], [5.766, 7.86, 23.017], [3.497, 4.326, 17.63], [9.887, 4.375, 19.382], [5.762, 4.363, 23.015], [1.808, 6.115, 22.647], [9.99, 0.881, 19.376], [0.555, 2.608, 21.059], [-0.426, 3.055, 17.13], [5.759, 2.465, 15.733], [5.806, 6.11, 21.059], [2.387, 9.678, 17.578], [0.556, 6.108, 21.061], [7.206, 3.053, 17.114], [10.053, 6.106, 17.287], [2.954, 0.866, 23.066], [8.527, 2.607, 21.251], [7.146, 0.736, 15.295], [0.516, 7.859, 23.022], [0.512, 0.864, 23.017], [7.168, 0.854, 18.885], [6.1, 6.174, 18.882], [4.699, 7.872, 19.387], [9.644, 0.859, 21.542], [7.766, 3.288, 12.611], [6.502, 3.619, 14.436], [1.026, 6.162, 15.433], [9.676, 8.114, 13.444], [4.788, 10.254, 12.548], [5.672, 9.191, 14.622], [4.822, 2.418, 17.658], [5.202, 5.829, 14.641], [0.751, 9.093, 15.582], [4.258, 3.917, 15.802], [1.92, 4.33, 19.15], [8.839, 0.89, 17.111], [-0.11, 3.607, 15.1]]}, "run_times": ["melt and quench of 2 cells with the learned potential PET-MAD, 64 runs (157 atoms): 2,708 to 5,599 s each on 4 vCPUs (AMD EPYC, Intel Xeon).", "r²SCAN relaxation, 125 runs (157 atoms): 108 to 845 s each on 16 vCPUs (AMD EPYC, Intel Xeon).", "HSE06 single point, 4 runs (157 atoms): 424 to 968 s each on 16 vCPUs (AMD EPYC, Intel Xeon)."]}